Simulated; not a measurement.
{"formula": "Y3NiZn2", "space_group": "Pnma", "property": "plasma frequency and Fermi velocity", "method": {"name": "r²SCAN", "program": "The DFT code and BoltzTraP2 26.3.1", "known_error": "In our tests on 28 metals, its plasma frequencies missed the measured ones by 13% in the median and were mostly too high, most of all in the magnets Fe and FeSn, at 1.7 and 2.6 times the measured."}, "notes": ["BoltzTraP2 interpolated the bands from 1218 irreducible k-points. The sums over the Fermi surface are at 300 K, without spin–orbit coupling. The plasma frequency is Drude's, unscreened. All electrons are taken to have one mean free path λ, which isn't calculated. Correlations that make electrons heavier are left out."], "structure": {"cell": {"a": 11.976, "b": 4.501, "c": 9.907}, "sites": [["Y", "4c", 0.0578, 0.25, 0.1119], ["Y", "4c", 0.2401, 0.25, 0.7871], ["Y", "4c", 0.3949, 0.25, 0.0662], ["Ni", "4c", 0.1195, 0.25, 0.3729], ["Zn", "4c", 0.2996, 0.25, 0.4877], ["Zn", "4c", 0.4872, 0.25, 0.7915]], "relaxed_in": "r²SCAN", "starting_structure": "a calculated one from the Alexandria database"}, "values": {"plasma_frequency_eV": 2.2, "rms_fermi_velocity_1e5_m_per_s": 2.57, "resistivity_times_mean_free_path_1e-16_ohm_m2": 28.2, "lowest_plasma_frequency_eV": 1.8, "highest_plasma_frequency_eV": 2.57, "resistivity_times_mean_free_path_along_best_axis_1e-16_ohm_m2": 20.9, "resistivity_times_mean_free_path_along_worst_axis_1e-16_ohm_m2": 39.9}, "ground_state": {"method": "r²SCAN", "program": "dft", "energy_above_hull_meV_per_atom": 28, "magnetic_order": "none"}, "notes_on_the_results": {"notes": ["The plasma frequency is 2.57 eV along b, 2.17 along a and 1.80 along c, with a root mean square of 2.20. On their own k-mesh, these sums have 0.63 states per eV and atom at the Fermi level.", "The resistivity times λ is 20.9 × 10⁻¹⁶ Ω m² along b, 29.9 along a and 39.9 along c, with a harmonic mean of 28.2."]}, "run_times": {"this_property": ["r²SCAN single point with band energies, 10 runs (24 atoms, 84 k-points): from 35 s (bands at 36 k-points) to 2.3 min (bands at 609 k-points) on 16 vCPUs, summing to 14 min.", "BoltzTraP2, band interpolation and Boltzmann transport, 5 runs (24 atoms, 14 bands): from 2 s (36 irreducible k-points) to 8 s (1,218 irreducible k-points) on 4 vCPUs, summing to 20 s.", "Together these used 3.6 vCPU-hours."]}}